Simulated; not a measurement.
{"fragment": "CCHCHCHCO", "formula": "C5H3O", "face": "Ir(100)", "about": "Part of a network of reactions for the thermal atomic layer deposition of Ir on itself. The slab was cut from the crystal at rev-vdW-DF2's lattice (a = 3.859 Å), and is 7.7 Å thick, with its lowest 60% of atoms held. In rev-vdW-DF2 its surface energy is 22% above that of the lowest face that was tried, (111). In rev-vdW-DF2's tests of this slab with Cl, CO and an adatom, a finer k-mesh than the energies' moved an energy of adsorption by up to 0.009 eV (0.5%), a wider cell (where the site was the same) by 0.02 eV (0.9%), and more held layers by 0.06 eV (3.3%), where the percentages are of those energies' mean size. This face is as it was cut. A real clean Ir(100) takes on a denser, nearly hexagonal top layer, which many adsorbates undo, and which wasn't calculated.", "method": "Plane-wave PAW DFT. rev-vdW-DF2 made the structures and vibrations, from starts that learned potentials proposed, and r²SCAN+rVV10, optB88-vdW and RPBE are single points on those structures. optB88-vdW is close kin to rev-vdW-DF2, so their agreement shows little, and RPBE has no dispersion, so it binds large fragments too weakly. A star marks what is adsorbed. Each fragment is alone in its cell on a clean face, where a film that grows is crowded and rough. Energies are electronic, with no zero-point energy unless they say so. The slab is Ir80, with its lowest 48 atoms held, in a cell of 1.19 nm² by 25 Å, with a dipole correction. Its k-mesh is 2×2 shifted for structures and 3×3 shifted for energies, which are extrapolated from a Gaussian smearing of 0.2 eV. Each energy had a search for lower electronic states. rev-vdW-DF2's also tested for a magnet, and the other methods have spin only where it found one. Free molecules and solids were relaxed in rev-vdW-DF2 too, in cells and meshes of their own, and each method has one cutoff for them and the slab. Atoms count as bonded within 1.22 times the sum of their covalent radii plus 0.1 Å, and hollows of different stacking aren't told apart. Wavenumbers are with the slab held still, so by the reduced mass the stretch of a bond to one of its atoms is too low, by up to about half where that atom is much the lighter.", "search": "The learned potential PET-MAD relaxed 112 starts, which were made by docking it at random sites. It then tried 96 changes to the lowest. Another learned potential relaxed 144 more starts. DFT relaxed 5 of the proposed structures.", "known_errors": ["Against 9 binding energies of H, O and small molecules on Ru, Rh and Ir, derived from measurements, the mean absolute error was 0.33 eV (29% of the mean size) in rev-vdW-DF2, 0.49 (43%) in r²SCAN+rVV10, 0.33 (29%) in optB88-vdW and 0.29 (25%) in RPBE. In rev-vdW-DF2, all of them were too strong. RPBE's error is mostly that of NH₃ and two alkanes, which it binds too weakly or not at all. In rev-vdW-DF2, 7 differences between them of over 0.2 eV (0.61 on average) were 25% off, and 100% had the right sign. So rev-vdW-DF2 missed our pass mark (0.2 eV and 25%, with differences under 50% off and 85% right in sign). Trends between faces are barely tested. No measured case had a halogen, a precursor or a large ligand, or was on Mo or a compound.", "A random 75 early fragments were searched again, about three times as hard and from another seed. In rev-vdW-DF2 that found a state over 0.1 eV lower (3% of a mean formation energy) in 6 of them, by at most 0.8 eV. The larger ones among them had had about 50 to 65 starts on PET-MAD, where later ones have 112."], "first_starts_that_became_something_else_on_PET-MAD": {"CCHCHCCO* + H*": 2, "CCCHCHCO* + H*": 2, "cyclo[C(O)CCHCHCH]*": 1, "cyclo[CCH(CHCO)CH]*": 1}, "formation_energy_eV": {"reaction": "5 CH4(g) + H2O(g) → CCHCHCHCO* + 9.5 H2(g)", "rev-vdW-DF2": 4.67, "r²SCAN+rVV10": 5.21, "optB88-vdW": 4.78, "RPBE": 6.61, "range": "1.94 eV, 36% of their mean size (0.54 eV without RPBE)", "signs": "agree"}, "in_rev-vdW-DF2": {"bonded": "C to 3 Ir; C to 1 Ir (×4)", "bonds_to_the_slab_Å": {"C1–Ir(s)": [2.01, 2.07, 2.3], "C2–Ir(s)": [2.2], "C4–Ir(s)": [2.13], "C6–Ir(s)": [2.19], "C8–Ir(s)": [2.05]}, "own_bonds_Å": {"C1–C2": 1.45, "C2–H3": 1.1, "C2–C4": 1.51, "C4–H5": 1.1, "C4–C6": 1.5, "C6–H7": 1.1, "C6–C8": 1.51, "C8–O9": 1.21}, "bader_charge_e": -0.58, "bader_charges_e": {"C1": -0.39, "C2": -0.06, "H3": 0.08, "C4": -0.08, "H5": 0.07, "C6": -0.1, "H7": 0.07, "C8": 0.86, "O9": -1.05}, "work_function_eV": {"clean": 5.81, "with_it": 5.53}, "d_band_centre_of_the_bonded_atoms_when_clean_eV": -2.02, "largest_move_of_a_slab_atom_Å": 0.12, "wavenumbers_cm-1": "60 136 188 251 291 341 393 425 457 506 575 593 658 780 840 858 942 954 1059 1107 1188 1240 1257 1676 2974 2976 2989", "poses_and_their_eV_above_it_on_the_structures_mesh": [["C to 3 Ir; C to 1 Ir (×4)", 0.0], ["C to 4 Ir; C to 1 Ir; C to 2 Ir; O to 2 Ir", 0.07], ["C to 4 Ir; C to 1 Ir; C to 2 Ir; O to 1 Ir", 0.08], ["C to 2 Ir (×2); C to 1 Ir (×3); O to 2 Ir", 0.1], ["C to 4 Ir; C to 1 Ir (×2); O to 1 Ir", 0.2]], "structure_Å": "C1 0.00 0.00 1.14; C2 -0.21 1.19 1.95; H3 -0.97 1.20 2.74; C4 0.99 2.11 2.00; H5 1.81 1.76 2.63; C6 0.80 3.59 2.02; H7 1.39 4.11 2.79; C8 -0.63 4.07 2.00; O9 -1.30 4.37 2.96; Ir(s) 1.44 -1.06 0.10; Ir(s) -1.24 1.60 0.06; Ir(s) -1.27 -1.13 0.07; Ir(s) 1.53 1.66 -0.01; Ir(s) 1.48 4.33 0.07; Ir(s) -1.24 4.34 0.06"}, "run_times": ["a search for a fragment's poses with the learned potential PET-MAD (89 atoms): 1,145 s on 16 vCPUs (Intel Xeon).", "relaxations with a learned potential, and not DFT (89 atoms): 37 s on one shared H100.", "rev-vdW-DF2 relaxation of a slab, 6 runs (80 to 89 atoms): 58 to 334 s each on 16 vCPUs (AMD EPYC, Intel Xeon).", "rev-vdW-DF2 single point on a slab, with a search for lower electronic states, 4 runs (80 to 89 atoms): 29 to 883 s each on 16 vCPUs (AMD EPYC, Intel Xeon).", "r²SCAN+rVV10 single point on a slab, with a search for lower electronic states, 2 runs (80 to 89 atoms): 193 to 196 s each on 16 vCPUs (AMD EPYC).", "optB88-vdW single point on a slab, with a search for lower electronic states, 2 runs (80 to 89 atoms): 49 to 119 s each on 16 vCPUs (AMD EPYC, Intel Xeon).", "RPBE single point on a slab, with a search for lower electronic states, 2 runs (80 to 89 atoms): 55 to 56 s each on 16 vCPUs (AMD EPYC).", "rev-vdW-DF2 force constants of an adsorbate by finite differences in the DFT code, 2 runs (89 atoms): 848 to 938 s each on 16 vCPUs (AMD EPYC, Intel Xeon)."]}